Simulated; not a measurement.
{"formula": "Sr2ZnSbP", "space_group": "P2_1/m", "property": "point defect", "of": {"defect": "Zn vacancy"}, "method": {"name": "HSE06 supercell at one k-point, with the atoms held where r²SCAN+rVV10 left them after a search in PBEsol, and corrected for its size", "program": "VASP 6.6.1, with our DFT code for the band gap and the permittivities, and pydefect 0.10.1 for the correction", "known_error": "This sort of defect wasn't checked systematically, but donors' levels deeper than 0.1 eV were 0.3 eV from measured ones on average, and anion vacancies' 0.5 eV; it binds localised holes less deeply than our study in r²SCAN, by up to 2 eV in the widest gaps."}, "notes": ["Charges from +2 to −2 were calculated, in a supercell of 50 atoms whose images lie 11.1 Å apart. There, at one mean-value k-point, away from Γ, VASP relaxed 30 defect structures with PBEsol, and then, with r²SCAN+rVV10, the best at each charge that the defect held. A relaxation stops, often at its first step in the second functional, once it is predicted to gain under 4 meV more in the first or 8 meV in the second, and that gain is counted. One that runs out of steps may have up to 50 meV left. The size correction (after Kumagai and Oba) uses a static permittivity of 12.8 to 18.1 by axis.", "Only the nearest neighbours are listed, so longer bonds may be left out.", "The remaining notes are on the crystal's structure and ground state.", "Without spin–orbit coupling, a narrow gap in r²SCAN+rVV10 of a compound of Sb, Te, Hg or Tl can be too wide as well as too narrow."], "caution": "Some of these results are doubtful; see the notes after them.", "structure": {"cell": {"a": 7.528, "b": 4.423, "c": 9.309, "beta": 106.76}, "sites": [["Sr", "2e", 0.1894, 0.25, 0.3951], ["Sr", "2e", 0.2263, 0.25, 0.9698], ["Zn", "2e", 0.5143, 0.25, 0.7379], ["Sb", "2e", 0.6901, 0.25, 0.3018], ["P", "2e", 0.8259, 0.25, 0.8234]], "relaxed_in": "r²SCAN+rVV10", "starting_structure": "a calculated one from the Alexandria database"}, "values": {"host_band_gap_eV": 0.99, "stable_charges": [2, 0, -2], "further_charges_may_be_stable": true, "transition_levels": [{"charges": "+2/0", "above_valence_band_eV": 0.05, "below_conduction_band_eV": 0.94}, {"charges": "0/-2", "above_valence_band_eV": 0.45, "below_conduction_band_eV": 0.54}]}, "ground_state": {"method": "r²SCAN+rVV10", "program": "our DFT code", "energy_above_hull_meV_per_atom": 9, "magnetic_order": "none"}, "notes_on_the_results": {"notes": ["VASP then ran HSE06 on six of the defect's structures and on the perfect cell, with the atoms held. Those are the states that were stable in r²SCAN or might become so, and the hybrid hasn't tested any other charge. The valence-band top is the perfect cell's highest level, moved by r²SCAN's step from its k-point to the true top, and the gap of 1.0 eV is HSE06's by our DFT code. These values leave out spin–orbit coupling, which narrows the ground state's gap by 0.03 eV.", "As the Fermi level rises through the gap, the defect's charge goes from +2 to 0, then −2. (+2/0) lies 0.05 eV above the valence-band top and 0.94 eV below the conduction-band bottom. It takes more than one electron at once (negative U), and there the charge +1 lies 0.11 eV higher. (0/−2) lies 0.45 eV above the valence-band top and 0.54 eV below the conduction-band bottom. It takes more than one electron at once, but there the charge −1 lies 0.01 eV higher, so near that a negative U isn't shown.", "Counting from the valence-band top, the study from r²SCAN+rVV10's energies, in the same gap, has (+2/0) at 0.01 eV; (0/−1) at 0.26 eV; (−1/−2) at 0.46 eV. That study's energy at a charge of −1 isn't plain r²SCAN's, whose self-interaction tends to spread a carrier. The trapped hole's energy is taken from its orbital, as calculated in the same structure without that carrier.", "At a charge of −2, its nearest P (at first 2.25 Å away) moves by under 0.05 Å on average, and its 2 nearest Sb (at first 2.66 Å away) move about 0.1 Å outwards. At a charge of 0, one Sb atom nearby moves 1.0 Å towards the site, and then has 1 Zn at 2.68 Å, 1 P at 2.69 Å and 4 Sr at 3.47 to 3.52 Å. At a charge of +2, one P atom nearby moves 1.9 Å, into the empty site, and then has 2 Sb at 2.68 Å.", "With self-interaction taken out, the study in r²SCAN traps a hole 0.46 eV from the valence-band top, at a charge of −1. Methods can differ by half an eV or more on such a carrier, even on one structure.", "At a charge of 0 or above, the vacancy's holes can bond the anions around it in many ways. So further starting structures brought those anions together, or moved one towards the empty site. The most promising new structures, if any, were also relaxed in r²SCAN+rVV10, and count where it finds them clearly lower. A still lower one isn't ruled out. That near the valence-band top, and at so high a charge, (+2/0) may not lie in the gap at all, given the error of the correction for the cell's size."]}, "run_times": {"this_property": ["Our DFT code, r²SCAN single point, 2 runs (10 atoms): 16 s (36 k-points) and 20 s (140 k-points) on 4 vCPUs (AMD EPYC).", "Our DFT code, r²SCAN single point with band energies (10 atoms, 72 k-points, bands at 134 k-points): 14 s on 16 vCPUs (AMD EPYC).", "Our DFT code, r²SCAN single point with band energies, 2 runs (10 atoms, 72 k-points): 12 s (bands at 16 k-points) and 14 s (bands at 15 k-points) on 4 vCPUs (AMD EPYC).", "Our DFT code, HSE06 single point with band energies (10 atoms, 48 k-points, bands at 1 k-point): 1.7 min on 16 vCPUs (Intel Xeon).", "Our DFT code, r²SCAN single point with band energies (10 atoms, 72 k-points, bands at 4 k-points): 16 s on 4 vCPUs (Intel Xeon).", "Our DFT code, r²SCAN DFPT Γ-point phonons, permittivity and Born charges with their ground state (10 atoms, 72 k-points, 216-point k-mesh for the density and further k-points of its own for the field's response): 2.6 min on 16 vCPUs (Intel Xeon).", "pydefect, finite-size charge corrections, 33 runs: 1 to 4 s each on 4 vCPUs, summing to 74 s.", "Its runs, timed or not, include those on the perfect crystal, and the semilocal search for the defect's structures."]}}